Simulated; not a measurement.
{"formula": "CaNi6Sn6", "space_group": "Immm", "property": "Bader charges", "method": {"name": "r²SCAN, with Bader's analysis of the density", "program": "our DFT code", "known_error": "In our tests on over 100 crystals, our DFT code's and VASP's mean charges of an element differed by 0.01 e in the median, and by about 0.3 e at most, in perchlorates, where our DFT code's match a calculation with all the electrons."}, "notes": ["Sites are numbered by element in the order of the structure's list, and are given only where an element's atoms differ by 0.05 e or more.", "A Bader charge is not an oxidation state: in a salt it's usually smaller, and in an alloy it also counts how the atoms share the space.", "Our own script averages the atoms' charges, and gives any maximum of the density on a bond between two like atoms of a non-metal or metalloid to those atoms.", "Electrons between the atoms, as in an electride, count as an atom's unless the density has a maximum there.", "The values leave out spin–orbit coupling."], "structure": {"cell": {"a": 5.39, "b": 8.594, "c": 9.288}, "sites": [["Ca", "2a", 0, 0, 0], ["Ni", "4h", 0, 0.2492, 0.5], ["Ni", "8k", 0.25, 0.25, 0.25], ["Sn", "4g", 0, 0.3358, 0], ["Sn", "4i", 0, 0, 0.3358], ["Sn", "4j", 0.5, 0, 0.1689]], "relaxed_in": "r²SCAN", "starting_structure": "a calculated one from the Alexandria database"}, "values": {"mean_charges_e": {"Ca": 1.28, "Ni": -0.31, "Sn": 0.1}, "charges_of_unlike_sites_e": {"Sn1": 0.04, "Sn2": 0.21, "Sn3": 0.04}, "mean_basin_volumes_Å3": {"Ca": 12.6, "Ni": 13.6, "Sn": 20.1}}, "ground_state": {"method": "r²SCAN", "program": "our DFT code", "energy_above_hull_meV_per_atom": 73, "magnetic_order": "none"}, "run_times": {"this_property": ["Our DFT code, r²SCAN single point with Bader charges (13 atoms, 500 k-points): 33 s on 16 vCPUs (Intel Xeon)."]}}